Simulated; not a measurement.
{"material": "amorphous Si₉₄Y₆ oxynitride with 37% N", "family": "silicate, aluminate and oxynitride glasses", "design": {"Al": 0, "Mg": 0, "Sr": 0, "La": 0, "Y": 6, "Sc": 0, "Ta": 0, "Ti": 0, "nitrogen": 37}, "nominal_atomic_percent": {"Si": 35.31, "Y": 2.25, "O": 39.34, "N": 23.1}, "method": "A learned potential (a NEP fitted to r²SCAN) cooled 16 melts of about 401 atoms from 4263 K at 7 K/ps in LAMMPS. Anions were kept from pairing in the melts, and any percentage of N in the name is of the anions. The densities and neighbours are the potential's, at 300 K, over the 16 that stayed amorphous. The mean coordination counts the anions around a cation, which lie within 2.1 Å of Si and 3 Å of Y, or 0.1 Å more for nitrogen. The neighbours are counted in the same way. The rest are means over small cells, which the potential quenched faster. r²SCAN in the DFT code relaxed the atoms without spin, in a cell whose volume the potential had set, and HSE06 was run on the result. A gap lies between a cell's highest filled and lowest empty levels at Γ, so tail and defect states count. The formation energy is from the elements' crystals and O₂ and N₂ molecules, with no correction. The quench is many orders of magnitude faster than any real melt's, and the glass has no hydrogen or pores, so a deposited film may be denser or lighter. This composition may crystallise, unmix or lose nitrogen when it is really melted.", "check_against_measurements": {"summary": "This method's density was compared with 56 measurements on bulk silicate, aluminate and oxynitride glasses, of which 23 were new after the potential's last refit. It was 4% low on average and 11% low at worst, in the only glass with Ta, and a change between two glasses was off by 3.7% (root mean square). Only one glass had Ti, and every one with nitrogen also had Mg, Sr, Sc, Y or La. The number density is the same quantity over the known mean mass, so it has the same errors. No deposited film was compared, and nor was any gap, formation energy or coordination number.", "properties": {"density": {"bar": "met", "least_change_taken_as_resolved": "8%"}, "number density": {"bar": "met", "least_change_taken_as_resolved": "8%"}}}, "density_g_per_cm3": {"mean": 2.789, "standard_error": 0.013}, "atoms_per_nm3": {"mean": 78.319, "standard_error": 0.373}, "mean_coordination": {"mean": 4.119, "standard_error": 0.006}, "formation_energy_ev_per_atom": {"mean": -2.163, "standard_error": 0.019}, "r2scan_gap_ev": {"mean": 3.429, "standard_error": 0.193}, "hse06_gap_ev": {"mean": 4.364, "standard_error": 0.191}, "each_glass_density_g_per_cm3": [2.76, 2.791, 2.838, 2.867, 2.806, 2.759, 2.702, 2.917, 2.78, 2.749, 2.743, 2.815, 2.735, 2.795, 2.795, 2.764], "neighbours": {"Si": {"O": {"number": 2.153, "distance_angstrom": 1.639}, "N": {"number": 1.85, "distance_angstrom": 1.737}}, "Y": {"O": {"number": 3.764, "distance_angstrom": 2.386}, "N": {"number": 2.194, "distance_angstrom": 2.462}}}, "small_cells": {"asked": 6, "relaxed": 6, "with_hse06": 6, "whose_relaxation_ended_early": 0, "with_crystalline_order": 0}, "run_times": ["a learned potential's quench at 7 K/ps in LAMMPS, 4 melts to a run, 4 runs (402 atoms): 3,526 to 3,896 s each on 4 vCPUs (AMD EPYC).", "a learned potential's quench of 6 small cells in LAMMPS (80 atoms): 209 s on 4 vCPUs (AMD EPYC).", "r²SCAN relaxation, 6 runs (77 to 80 atoms): 15 to 71 s each on 16 vCPUs (AMD EPYC, Intel Xeon).", "r²SCAN single point, 6 runs (77 to 80 atoms): 6 to 12 s each on 16 vCPUs (AMD EPYC, Intel Xeon).", "HSE06 single point, 6 runs (77 to 80 atoms): 12 to 46 s each on 16 vCPUs (AMD EPYC, Intel Xeon)."]}